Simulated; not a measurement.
{"formula": "LaVO4", "space_group": "P4/nbm", "property": "phonon spectrum", "method": {"name": "harmonic phonons by finite displacements in r²SCAN", "program": "The DFT code for the forces and phonopy 4.13 for the interpolation, with our own scripts for the force constants and sums", "known_error": "In our tests of r²SCAN on insulators without moments, the highest optical frequency at Γ, without any longitudinal shift, was typically 1.3% from the measured one (91 crystals) and the entropy at 298 K 1.2% (62), with nine in ten within about 6 and 4%, but one soft polar mode was 30% too low."}, "notes": ["The force constants are from frozen waves at 7 distinct wavevectors, on a superlattice that is at least 15 Å across.", "The LO–TO splitting is from Born charges and ε∞ found by perturbation theory with r²SCAN.", "The optical frequencies at Γ are without the shift of the longitudinal modes.", "The sums over the modes are given whether or not the crystal survives to each temperature, and leave out anharmonicity and thermal expansion.", "An instability between the calculated wavevectors could be missed, as could a weak one to a uniform strain.", "The Debye temperature is that of a Debye spectrum with the same mean frequency, and can lie far from the usual one, which rests on the sound waves.", "The dispersion's lines are in the reciprocal axes of the conventional cell, and run from Γ up to the wave that doubles the primitive cell. A point with * is interpolated, which is least sure for the lowest branches, and can make a real mode imaginary. At ζ = 0 the longitudinal modes have their shift for that direction.", "The remaining notes are on the crystal's structure and ground state.", "In our tests on thirteen oxides of pentavalent V, the gap in r²SCAN was from 13% narrower than the measured one to 30% wider, and more often wider."], "caution": "The crystal's structure or ground state is in some doubt; see the notes after the results.", "values": {"has_imaginary_modes": false, "highest_frequency_cm-1": 931, "optical_frequencies_at_gamma_cm-1": [92, 123, 123, 155, 155, 162, 162, 166, 181, 181, 199, 242, 247, 277, 277, 313, 332, 348, 370, 370, 374, 374, 436, 441, 471, 701, 701, 726, 744, 779, 779, 820, 823], "highest_longitudinal_frequency_at_gamma_cm-1": 926, "frequencies_at_zone_boundary_cm-1": {"A": [51, 51, 85, 85, 132, 132, 152, 152, 160, 160, 180, 180, 212, 212, 235, 235, 282, 282, 338, 338, 355, 355, 375, 375, 412, 412, 446, 446, 748, 748, 748, 748, 782, 782, 832, 832], "X": [80, 80, 86, 86, 136, 136, 158, 158, 170, 170, 182, 182, 235, 235, 244, 244, 268, 268, 323, 323, 332, 332, 407, 407, 410, 410, 425, 425, 723, 723, 754, 754, 808, 808, 835, 835], "M": [98, 98, 103, 103, 132, 132, 173, 173, 177, 177, 184, 184, 189, 189, 244, 244, 335, 335, 347, 347, 348, 348, 357, 357, 377, 377, 438, 438, 696, 696, 736, 736, 827, 827, 843, 843], "Z": [99, 99, 116, 132, 132, 138, 138, 143, 143, 173, 184, 184, 212, 218, 225, 265, 265, 304, 315, 347, 363, 363, 378, 379, 383, 383, 436, 458, 712, 727, 727, 750, 750, 812, 834, 931], "R": [102, 102, 106, 106, 130, 130, 146, 146, 166, 166, 193, 193, 223, 223, 255, 255, 265, 265, 318, 318, 362, 362, 369, 369, 415, 415, 433, 433, 729, 729, 731, 731, 828, 828, 831, 831]}, "dispersion_cm-1": {"(ζ, 0, 0)": {"ζ = 0": [0, 0, 0, 92, 123, 123, 155, 162, 162, 164, 166, 181, 199, 233, 242, 247, 277, 277, 313, 332, 348, 370, 370, 374, 405, 436, 441, 471, 701, 726, 744, 779, 779, 820, 823, 852], "ζ = 1/4*": [42, 50, 80, 96, 109, 140, 154, 155, 163, 170, 179, 191, 214, 217, 241, 254, 276, 278, 321, 323, 323, 360, 386, 397, 398, 429, 439, 448, 707, 735, 738, 771, 790, 817, 827, 845], "ζ = 1/2": [80, 80, 86, 86, 136, 136, 158, 158, 170, 170, 182, 182, 235, 235, 244, 244, 268, 268, 323, 323, 332, 332, 407, 407, 410, 410, 425, 425, 723, 723, 754, 754, 808, 808, 835, 835]}, "(ζ, ζ, 0)": {"ζ = 0": [0, 0, 0, 92, 123, 123, 155, 162, 162, 164, 166, 181, 199, 233, 242, 247, 277, 277, 313, 332, 348, 370, 370, 374, 405, 436, 441, 471, 701, 726, 744, 779, 779, 820, 823, 852], "ζ = 1/4*": [54, 70, 101, 111, 114, 138, 148, 158, 165, 170, 179, 185, 216, 223, 242, 252, 274, 288, 319, 327, 345, 367, 373, 381, 416, 419, 427, 440, 698, 731, 733, 755, 812, 819, 827, 850], "ζ = 1/2": [98, 98, 103, 103, 132, 132, 173, 173, 177, 177, 184, 184, 189, 189, 244, 244, 335, 335, 347, 347, 348, 348, 357, 357, 377, 377, 438, 438, 696, 696, 736, 736, 827, 827, 843, 843]}, "(0, 0, ζ)": {"ζ = 0": [0, 0, 0, 92, 123, 123, 155, 155, 162, 162, 181, 181, 199, 242, 247, 270, 277, 277, 313, 332, 348, 370, 370, 374, 374, 436, 441, 471, 701, 701, 726, 779, 779, 820, 823, 926], "ζ = 1/4*": [62, 62, 103, 107, 123, 123, 147, 147, 153, 153, 184, 184, 207, 236, 253, 272, 272, 289, 308, 330, 340, 365, 365, 378, 378, 439, 447, 449, 711, 711, 719, 769, 769, 817, 828, 927], "ζ = 1/2": [99, 99, 116, 132, 132, 138, 138, 143, 143, 173, 184, 184, 212, 218, 225, 265, 265, 304, 315, 347, 363, 363, 378, 379, 383, 383, 436, 458, 712, 727, 727, 750, 750, 812, 834, 931]}}, "density_of_states": {"bin_width_cm-1": 50, "percent_of_modes": [0, 8, 11, 15, 9, 7, 9, 10, 9, 0, 0, 0, 0, 0, 10, 3, 8, 1, 0]}, "mean_frequency_cm-1": 365, "mean_frequency_by_element_cm-1": {"La": 129, "V": 401, "O": 416}, "debye_temperature_of_the_mean_frequency_K": 701, "widest_gap_cm-1": 225, "branch_groups": [{"branches": 28, "range_cm-1": [0, 471], "kinetic_energy_percent": {"O": 65, "La": 21, "V": 14}}, {"branches": 8, "range_cm-1": [696, 931], "kinetic_energy_percent": {"O": 73, "V": 27}}], "zero_point_energy_meV_per_atom": 67.9, "vibrational_free_energy_meV_per_atom": {"50 K": 68, "100 K": 66, "200 K": 56, "298 K": 39, "600 K": -50, "1000 K": -223}, "vibrational_entropy_J_per_K_mol_atoms": {"50 K": 1.3, "100 K": 5.3, "200 K": 13.6, "298 K": 20.4, "600 K": 35.2, "1000 K": 47.3}, "isochoric_heat_capacity_J_per_K_mol_atoms": {"50 K": 3.2, "100 K": 8.6, "200 K": 15.4, "298 K": 18.9, "600 K": 22.9, "1000 K": 24.2}, "isochoric_specific_heat_at_298_K_J_per_g_K": 0.446, "mean_on_site_force_constant_N_per_m": {"La": 165, "V": 717, "O": 212}, "rms_displacement_along_one_axis_at_298_K_Å": {"La": 0.072, "V": 0.072, "O": 0.091}, "rms_displacement_along_one_axis_at_0_K_Å": {"La": 0.033, "V": 0.039, "O": 0.059}, "rms_displacement_by_axis_at_298_K_Å": {"La": {"c": 0.076, "perpendicular to c": 0.07}, "V": {"c": 0.06, "perpendicular to c": 0.077}, "O": {"c": 0.09, "perpendicular to c": 0.092}}}, "measured": ["Measured on LaVO4 (monoclinic monazite, P21/c): highest zone-centre phonon 874.1 cm⁻¹ (powder, 300 K, Raman spectroscopy).", "Measured on LaVO4 (P21/c): highest zone-centre phonon 882 cm⁻¹ (single crystal, polarized Raman)."], "structure": {"origin_choice": 2, "cell": {"a": 5.789, "c": 4.788}, "sites": [["La", "2a", 0.25, 0.25, 0], ["V", "2d", 0.75, 0.25, 0.5], ["O", "8m", 0.0877, 0.9123, 0.2705]], "relaxed_in": "r²SCAN", "starting_structure": "a guess, made by putting other elements into a known structure and scaling its cell"}, "ground_state": {"method": "r²SCAN", "program": "dft", "energy_above_hull_meV_per_atom": 69, "magnetic_order": "none"}, "notes_on_the_results": {"notes": ["The zone's boundary is listed only where a wave doubles the cell. The softest mode there has 46% of its kinetic energy on La, 33% on V and 21% on O. V moves furthest.", "The remaining notes are on the crystal's structure and ground state.", "The crystal's relaxation began in space group P2/c with 12 atoms in the primitive cell, and ended within 0.03 Å of the higher symmetry of space group P4/nbm.", "The crystal lies 69 meV per atom above another structure of this formula, one from the Materials Project in space group I4_1/amd.", "Another structure of this formula, a measured one (COD 2300278) in space group P2_1/c, lies 59 meV per atom below the crystal."]}, "run_times": {"this_property": ["r²SCAN single point, 9 runs (12 atoms, 128 k-points): 9 to 22 s each on 4 vCPUs (AMD EPYC), summing to 2.8 min.", "r²SCAN single point, 30 runs: from 9 s (24 atoms, 64 k-points) to 36 s (48 atoms, 32 k-points) on 16 vCPUs (AMD EPYC), summing to 10 min.", "r²SCAN DFPT permittivity and Born charges with their ground state (12 atoms, 96 k-points): 1.7 min on 16 vCPUs (AMD EPYC).", "phonopy, phonon spectrum and thermal properties from given force constants (12 atoms): 3 s on 4 vCPUs (AMD EPYC).", "phonopy, phonon density of states from given force constants (12 atoms): 2 s on 4 vCPUs (AMD EPYC).", "phonopy, phonon dispersion from given force constants (12 atoms): 2 s on 4 vCPUs (AMD EPYC).", "Together these used 3.3 vCPU-hours."]}}